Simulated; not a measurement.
{"formula": "BaFe2S4", "space_group": "I4/m", "property": "quasiparticle band gap", "method": {"name": "G₀W₀ from r²SCAN, without phonons or spin–orbit coupling, but for the values that name the coupling", "program": "VASP 6.6.1", "known_error": "In our tests on 16 magnetic insulators of 3d metals, G₀W₀ from r²SCAN missed the measured gap, mostly an optical one, by 0.35 eV on average and by 1.1 at worst, and was usually too narrow."}, "notes": ["VASP gives the quasiparticle levels, in the ground state's magnetic order, and our own scripts extrapolate them in k-points and basis and interpolate them between k-points.", "Coordinates of k are in the reciprocal axes of the conventional cell.", "The remaining notes are on the crystal's structure and ground state.", "A real form can lie above another if it is made at high pressure or temperature. DFT can also misrank two forms, as r²SCAN puts rutile above anatase, and hcp Co above bcc.", "r²SCAN can choose the wrong magnetic order, or give one to a crystal that really has none."], "structure": {"cell": {"a": 7.752, "c": 5.351}, "sites": [["Ba", "2a", 0, 0, 0], ["Fe", "4d", 0, 0.5, 0.25], ["S", "8h", 0.1945, 0.3801, 0]], "relaxed_in": "r²SCAN", "starting_structure": "a calculated one from the Materials Project"}, "values": {"band_gap_eV": 2.18, "gap_type": "indirect", "valence_top_at": "zone-boundary point k = (0.5, 0.5, 0.5)", "conduction_bottom_at": "zone-boundary point k = (0.5, 0.5, 0)", "least_direct_gap_eV": 2.38, "least_direct_gap_at": "zone-boundary point k = (0.5, 0, 0.5)", "numerical_error_eV": 0.08, "band_gap_with_spin_orbit_eV": 2.16, "band_gap_in_r²SCAN_eV": 1.26, "quasiparticle_weight_at_valence_top": 0.71, "quasiparticle_weight_at_conduction_bottom": 0.64}, "ground_state": {"method": "r²SCAN", "program": "our DFT code", "energy_above_hull_meV_per_atom": 9, "band_gap_eV": 1.25, "magnetic_order": "antiferromagnetic"}, "notes_on_the_results": {"notes": ["By their charge within the atoms' spheres, the states at the top are 43% S p and 19% Fe d, and those at the bottom 77% Fe d. In these runs r²SCAN's own gap is 1.26 eV. The electrons' permittivity ε∞, in the RPA on r²SCAN's orbitals, is 6.8 on the finest mesh, and 7.6 on the one before. The quasiparticles' weights Z are 0.71 at the top and 0.64 at the bottom.", "Convergence: meshes of 8 and 16 k-points, with the screening and the empty bands cut off at 100 eV, put the two edge states 2.54 eV apart. Extrapolating the mesh changes that by 0.00 eV, and extrapolating the basis by −0.37 eV. These steps are numerical, and only their sum is G₀W₀'s gap. The basis's effect was found on a coarse mesh, with cutoffs of up to 350 eV, and carried to these states by a fit on their orbitals. The gap's numerical error is about ±0.08 eV, mostly from the basis.", "With spin–orbit coupling and the spins along c, the gap is 2.16 eV. The shifts are those of like states in self-consistent r²SCAN+U, at the edges' k-points and others near them in energy. That run has a U of 4 eV, starts from the collinear filling of the d orbitals, and tries no other.", "The remaining notes are on the crystal's structure and ground state.", "The crystal lies 9 meV per atom above another structure of this formula, one from the Materials Project in space group I422."]}, "run_times": {"this_property": ["Our DFT code, r²SCAN single point with band energies (7 atoms, 256 k-points, bands at 1 k-point, spin-polarised): 16 s on 4 vCPUs (AMD EPYC)."]}}